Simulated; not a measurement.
{"formula": "GeS", "space_group": "P4_2/mnm", "property": "refractive index and optical absorption", "method": {"name": "r²SCAN by independent particles, moved to HSE06's gap, without excitons, local fields, phonons or spin–orbit coupling", "program": "dft", "known_error": "In our tests on 54 crystals with direct gaps over 1.2 eV, it missed the refractive index measured below the gap by 3% on average, while Abbe numbers were about a quarter too high, and absorption near the edge was often only half the measured."}, "caution": "Some of these results are doubtful; see the notes after them.", "values": {"refractive_index_at_long_wavelengths": 4.46, "electronic_permittivity": 19.9, "refractive_index_at_589_nm": 5.5, "refractive_index_at_589_nm_by_polarisation": {"across c": 4.98, "along c": 6.42}, "birefringence_at_long_wavelengths": 0.756, "birefringence_at_589_nm": 1.438, "abbe_number": null, "onset_of_direct_absorption_at_1_per_μm_eV": 0.59, "onset_above_band_gap_eV": 0.15, "onset_of_direct_absorption_at_10_per_μm_eV": 1.49, "direct_absorption_at_589_nm_per_μm": 39, "efficiency_of_an_ideal_solar_cell_0.5_μm_thick_by_direct_absorption_percent": 10.7}, "measured": ["Measured on GeS (Pnma): electronic permittivity 14.8 (along c).", "Measured on GeS (Pnma): refractive index 3.48 (at 589 nm).", "Measured on GeS (Pnma): refractive index 3.267 (at 589 nm).", "Measured on GeS (Pnma): refractive index 3.5 (single crystal, 298 K, zero-frequency limit, electronic part only)."], "structure": {"cell": {"a": 5.537, "c": 5.445}, "sites": [["Ge", "4f", 0.2204, 0.2204, 0], ["S", "4g", 0.2288, 0.7712, 0]], "relaxed_in": "r²SCAN", "starting_structure": "a calculated one from the Alexandria database"}, "ground_state": {"method": "r²SCAN", "program": "dft", "energy_above_hull_meV_per_atom": 146, "magnetic_order": "none"}, "notes_on_the_results": {"notes": ["Every transition is moved up by 0.23 eV, which makes the least direct gap 0.44 eV, as in HSE06. That is also its band gap.", "The transition across r²SCAN's least direct gap, at A, is weak: its Kane energy 2|p|²/m is 0.22 eV, as a mean over polarisations (0.00 across c and 0.67 along c). Several states lie at each end, and the Kane energy is summed over those at one end. The first transition at that point whose mean Kane energy is 1 eV or more lies 0.84 eV higher.", "Some polarisation reaches 1 per μm at 0.48 eV, and at 0.79 eV all of them do, a spread of 0.32 eV. By axis, it is first reached at 0.79 eV across c and 0.48 eV along c.", "Up to 7 eV, the mean ε₂, smoothed by 0.1 eV, has a peak of 29 at 2.8 eV.", "Light of 589 nm lies above the direct gap, so the index there is the real part of a complex one, which we haven't tested and which can change fast with the wavelength. The mean index doesn't rise from 656 nm to 486, where it is 5.35 and 4.89, so it has no Abbe number.", "Sunlight (AM1.5G) offers 66.8 mA/cm² above the band gap of 0.44 eV, of which a film 500 nm thick on a mirror, with no reflection at its front, absorbs 61.6. With only the radiative loss of a perfect absorber with that gap, a film's efficiency would be 10.7%. That is as uncertain as the absorption near the edge.", "The shift exceeds the gap that it corrects, so the strength of the absorption near the edge is uncertain.", "The onsets share the error of HSE06's gap. In our tests on 27 semiconductors to which it gave under 1 eV, HSE06 missed the measured gap by 0.2 eV on average.", "The remaining notes are on the crystal's structure and ground state.", "Another structure of this formula, a measured one (COD 2107064) in space group Pnma, whose strongest bonds, judged by their lengths, form layers, lies 101 meV per atom below the crystal.", "In r²SCAN, a gap as narrow as this crystal's is often half the real one, or less."]}, "run_times": {"this_property": ["HSE06 single point with band energies, 2 runs (8 atoms, 5×5×5 k-mesh): 14 s (bands at 1 k-point) and 19 s (bands at 5 k-points) on 16 vCPUs (AMD EPYC).", "r²SCAN single point with independent-particle optics (8 atoms, 200 k-points, 100-point k-mesh for the optics, 73 bands, k·p interpolation between the k-points): 20 s on 4 vCPUs (AMD EPYC).", "r²SCAN single point with independent-particle optics (8 atoms, 200 k-points, 1 k-point for the optics, 11 empty bands): 7 s on 4 vCPUs (AMD EPYC).", "Together these used 11 vCPU-minutes."]}}